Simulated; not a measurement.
{"formula": "TiAl3", "space_group": "I4/mmm", "property": "relaxed structure and ground state", "method": {"name": "rev-vdW-DF2", "program": "VASP 6.6.1", "in_general": "The crystal is relaxed with density functional theory in VASP, a plane-wave PAW code, using rev-vdW-DF2, a nonlocal van der Waals functional, with spin. DFT starts from a learned potential's guess (PET-MAD or PET-OMat) where that lies near the starting structure, and from the starting structure too where the guess goes far. A few collinear magnetic orders are tried wherever a moment survives, and the relaxation keeps the starting symmetry unless such an order lowers it. All this is at 0 K, for perfectly ordered crystals, without zero-point energy, spin–orbit coupling or a Hubbard U. VASP gives the energies, forces and stresses, and our own optimiser moves the atoms and the cell, with the stress corrected for the finite cutoff."}, "structure": {"cell": {"a": 3.831, "c": 8.601}, "sites": [["Ti", "2a", 0, 0, 0], ["Al", "2b", 0, 0, 0.5], ["Al", "4d", 0, 0.5, 0.25]], "relaxed_in": "rev-vdW-DF2", "starting_structure": "a calculated one from the Materials Project", "before_relaxation": {"space_group": "I4/mmm", "cell": {"a": 3.822, "c": 8.561}, "sites": [["Ti", "2a", 0, 0, 0], ["Al", "2b", 0, 0, 0.5], ["Al", "4d", 0, 0.5, 0.25]]}}, "values": {"volume_Å3_per_atom": 15.78, "density_g_per_cm3": 3.39, "formation_energy_eV_per_atom": -0.402, "band_gap_eV": 0.0, "magnetic_order": "none"}, "notes_on_the_results": {"notes": ["Relaxed TiAl₃: space group I4/mmm, 4 atoms in the primitive cell, 15.78 Å³ per atom, 3.39 g/cm³", "Neighbours: Ti has 12 Al (4 at 2.71 and 8 at 2.88 Å) [cuboctahedron]. Al1 has 4 Ti at 2.71 Å and 8 Al at 2.88 Å [cuboctahedron]. Al2 has 8 Al (4 at 2.71 and 4 at 2.88 Å) and 4 Ti at 2.88 Å [cuboctahedron]. The shortest Ti–Ti distance is 3.83 Å.", "Formation energy: −0.402 eV per atom, from ω-Ti (space group P6/mmm; rev-vdW-DF2 puts this form 11 meV per atom lower than hcp Ti) and fcc Al (space group Fm-3m).", "Magnetism: no moments survive from a start with parallel spins.", "Band gap (rev-vdW-DF2): none, so it is a metal. The density of states at the Fermi level, averaged over about 0.1 eV, is 0.44 per eV per atom."]}, "run_times": {"this_calculation": ["VASP, rev-vdW-DF2 single point (4 atoms, 75 k-points, spin-polarised, light settings): 14 s on 16 vCPUs (AMD EPYC).", "The learned potential PET-OMat, finite-difference Hessian to precondition DFT's relaxation, 2 runs (4 atoms): 7 to 12 s each on 4 vCPUs.", "VASP, rev-vdW-DF2 relaxation, 2 runs (4 atoms, 3 steps): 64 s (400 k-points) and 2.2 min (2,025 k-points) on 16 vCPUs (AMD EPYC).", "VASP, rev-vdW-DF2 single point with band energies (4 atoms, 800 k-points, bands at 153 k-points): 41 s on 16 vCPUs (Intel Xeon).", "Together these used 68 vCPU-minutes."]}}